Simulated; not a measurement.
{"formula": "HfTiV2Ge2", "space_group": "I4mm", "property": "magnetic moments under pressure", "method": {"name": "r²SCAN, from cells of slightly less and more volume with the shape and atoms relaxed, at 0 K", "program": "dft", "known_error": "In our tests of r²SCAN on three strongly magnetic metals, the net moment's fall with pressure was within 12% of the measured one in two of them, but three times too small in YFe₂, and in 29 crystals whose d ln m/d ln V was 1 or more, another meta-GGA found no magnetic order in half, and typically differed by a factor of two in the rest."}, "notes": ["The values leave out spin–orbit coupling."], "caution": "The crystal's structure or ground state is in some doubt; see the notes after the results.", "values": {"log_moment_slope_with_log_volume": 6.06, "hydrostatic_bulk_modulus_GPa": 139}, "structure": {"cell": {"a": 3.665, "c": 14.204}, "sites": [["Hf", "2a", 0, 0, 0], ["Ti", "2a", 0, 0, 0.3533], ["V", "4b", 0, 0.5, 0.1792], ["Ge", "2a", 0, 0, 0.5467], ["Ge", "2a", 0, 0, 0.8103]], "relaxed_in": "r²SCAN", "starting_structure": "a calculated one from the Open Quantum Materials Database"}, "ground_state": {"method": "r²SCAN", "program": "dft", "energy_above_hull_meV_per_atom": 17, "magnetic_order": "antiferromagnetic"}, "notes_on_the_results": {"notes": ["With 2% less and more volume (steps of 0.02 in ln V), and the shape and atoms relaxed, in the same magnetic order, the pressure changes by +2.91 and −2.66 GPa, which is a bulk modulus of 139 GPa. Each 1% of volume changes a by 0.37% and c by 0.26%.", "The integral of the spin density's size, which is 0.38 μB per atom, changes by −12.59% when squeezed and by +11.64% when stretched, so d ln m/d ln V is 6.06.", "The remaining notes are on the crystal's structure and ground state.", "Only some starts reach its moments, and DFT often gives such a metal moments that the real one lacks, so this one's may not be real."]}, "run_times": {"this_property": ["r²SCAN relaxation in a fixed cell, 5 runs (12 atoms, 484 k-points, spin-polarised): from 56 s (2 steps) to 2.3 min (4 steps) on 16 vCPUs (Intel Xeon), summing to 7.1 min."]}}